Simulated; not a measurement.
{"formula": "K2Sn2S3", "space_group": "I2_13", "property": "orbital make-up of the electronic states", "method": {"name": "r²SCAN+rVV10, with Löwdin's projections of the states", "program": "our DFT code", "known_error": "In our tests on 61 crystals, our DFT code and VASP agreed within 0.05 eV on a centre and 1 point on a share nine times in ten, but another choice of orbitals often changes a share by 10 to 60% of itself, and typically moves a centre by 0.1 eV, or by 0.3 for an early metal's d and 0.7 for a metal's p."}, "notes": ["Our DFT code projects the states on free atoms' orbitals, made orthogonal by Löwdin's method, and our own script averages over energy, so counts and shares are approximate.", "A shell's centre is the mean energy of the middle 80% of its filled states, over all its element's atoms, and its marks are the means around their 10% and 90% points. Its count includes its share of the bonds, so a formally empty shell has one too.", "Energies are from the valence-band top, and states are counted down to −17 eV. A shell may have gaps between its marks, so its centre is a mean and needn't be a level. Weight in a distant band can pull a mark far out, and the centre too.", "The shares of the highest filled and the lowest empty state are means over any states that are degenerate with them. Those within 0.3 eV can differ, since a flatter band nearby can outweigh that state.", "The rest of the states lies in shells that aren't named, such as most elements' outer s, or in no orbital, as between the atoms. Most metals' empty p shells aren't projected on, so their neighbours' counts and shares take in part of that weight.", "These states are calculated without spin–orbit coupling, which would split Sn 5p.", "The remaining notes are on the crystal's structure and ground state.", "The gap in r²SCAN+rVV10 is typically 20 to 30% too narrow, by our tests.", "With spin–orbit coupling a gap in r²SCAN+rVV10 is usually too narrow, so it needn't be nearer the real one than the gap without."], "structure": {"cell": {"a": 9.565}, "sites": [["K", "8a", 0.0366, 0.0366, 0.0366], ["Sn", "8a", 0.2628, 0.2628, 0.2628], ["S", "12b", 0.3142, 0, 0.25]], "relaxed_in": "r²SCAN+rVV10", "starting_structure": "a calculated one, made by putting other elements into a structure from the Materials Project or the Crystallography Open Database and relaxing it with the learned potential PET-OMat"}, "values": {"filled_shells": {"K 3p": {"electrons_per_atom": 6.0, "centre_eV": -13.62, "lower_mark_eV": -13.9, "upper_mark_eV": -13.1}, "Sn 5s": {"electrons_per_atom": 1.7, "centre_eV": -5.94, "lower_mark_eV": -10.7, "upper_mark_eV": -1.4}, "Sn 5p": {"electrons_per_atom": 1.9, "centre_eV": null, "lower_mark_eV": null, "upper_mark_eV": -0.9}, "S 3p": {"electrons_per_atom": 4.9, "centre_eV": -2.34, "lower_mark_eV": -5.3, "upper_mark_eV": -1.3}}, "shares_within_0.3_eV_of_the_valence_band_top_percent": {"S 3p": 41, "Sn 5p": 37, "Sn 5s": 21, "the rest": 2}, "shares_within_0.3_eV_of_the_conduction_band_bottom_percent": {"Sn 5p": 73, "S 3p": 6, "Sn 5s": 1, "the rest": 19}, "shares_of_the_highest_filled_state_percent": {"S 3p": 39, "Sn 5p": 35, "Sn 5s": 25, "the rest": 2}, "shares_of_the_lowest_empty_state_percent": {"Sn 5p": 76, "S 3p": 4, "Sn 5s": 1, "the rest": 19}}, "ground_state": {"method": "r²SCAN+rVV10", "program": "our DFT code", "energy_above_hull_meV_per_atom": 46, "magnetic_order": "none"}, "notes_on_the_results": {"notes": ["Part of Sn 5p lies far down, among the s bands, which pull its lower mark down to −12.0 eV, and can pull its centre too, which comes out at −3.81 eV, so neither is given as a value.", "The highest energy at which K 3p holds most of the states is −13.52 eV, and the next band begins 0.20 eV above that."]}, "run_times": {"this_property": ["Our DFT code, r²SCAN+rVV10 single point with density of states (14 atoms, 4×4×4 k-mesh, 8×8×8 k-mesh for the density of states): 33 s on 16 vCPUs (Intel Xeon)."]}}